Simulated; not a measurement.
{"title": "Selective deposition: binding and first reactions of Mo(CO)₆ [hexacarbonylmolybdenum] on Ge(100)-(2×1), with one H on each dimer atom", "notation": "A star marks what is bound to the surface. CO is carbonyl.", "series": [{"series": "Selective deposition: Mo(CO)₆ [hexacarbonylmolybdenum] on each surface", "what_changes": "the surface"}, {"series": "Selective deposition: each precursor on Ge(100)-(2×1), with one H on each dimer atom", "what_changes": "the precursor"}], "method": {"slab": "The slab was cut from the bulk crystal, with 7 atomic layers and an H-capped back. The lowest 2 layers and their H are held. For this record DFT relaxed all but the 32 held atoms of the slab's 80 (Ge₅₆H₂₄), in a periodic cell of 11.31 by 11.31 Å at 90° (1.28 nm²) that is 32.5 Å high.", "dft": "Plane-wave PAW DFT, with a cutoff of 540 eV (around which the plane waves fade out), a 2×2 mesh of k-points shifted from Γ by 0.5 and 0.5 of a step, Gaussian smearing of 0.01 eV and a dipole correction. Each gas is one molecule in a box, at the same cutoff. Structures were converged on r²SCAN+rVV10's own forces, to 0.03 eV/Å unless a doubt says otherwise, by our optimiser, in which a learned potential only chooses the next point. Each energy is then a single point with a search for lower electronic states, magnetic ones included. The values in HSE06-D3(BJ), optB88-vdW, rev-vdW-DF2 and ωB97M-V are such single points on r²SCAN+rVV10's structures, and not those methods' own minima or saddles. The values on a finer k-mesh are single points on the same structures.", "search_for_poses": "Poses of the whole molecule were proposed by the learned potential PET-MAD-S 1.6.0 and another learned potential, from 240 starts and by brief heating. DFT relaxed 6 of the lowest. The bound state is the lowest that stayed whole, of those and of the reactions' own starts, and a lower one may exist.", "search_for_reactions": "The sorts of reaction were chosen by rule, from the molecule's groups and the face's sites. Each was searched with the potential PET-MAD (PET-MAD-S 1.6, learned from r²SCAN without spin), with D3(BJ) added, from many docked starts at a few sites of each kind and from the lowest poses, by climbing from half-made bonds and by driving them. A second search with a learned potential proposed further paths. DFT followed the likeliest paths of the likeliest sorts, going by their tops and by how firmly their products are held. A product is its own path's, and a lower one may lie at another site. A saddle has a negative curvature in DFT, and was followed down on both sides. No barrier was searched for between the gas, the bound state and a path's own start. A lower path, or another reaction altogether, may exist.", "warnings": "The optimiser's points go through the program's interface for dynamics, which can warn of a trajectory's energy whenever the search jumps to an unrelated structure. A real change of electronic state at a given structure shows against its single point, and is then listed as a doubt.", "states": "All of these are r²SCAN+rVV10's, unless a key names another method. An atom's number is its place in the cell, and a bonded neighbour is any atom within about 1.3 times the sum of the covalent radii, which at a saddle can be a mere contact. Energies count from the surface before the step, with any arriving gas far away. An imaginary wavenumber is from DFT's curvature along a direction that the optimiser's model gave, so its size is a lower limit. Bader's charges are left out where their basins were doubtful, and on a slab with covalent bonds between like atoms, where their signs can mislead. Löwdin's are on another scale, and are too positive by the electrons that their orbitals miss, as their mean shows. A slab's gap and edges are those of the whole thin slab at its k-points, surface states and underside included, so they aren't the material's own. Those points omit Γ, so they can overstate even the slab's gap, and serve only to compare states. Where a molecule has no bound empty level, its LUMO is a state of its box. The dipole is the whole cell's, and is positive where its positive end is on top. Lists of vibrations hold the other atoms still, and so can give a smaller imaginary one. Positions are those of the molecule and the atoms that hold it, with the vacuum along +z."}, "known_errors": ["This method's transition states missed our check against measurements: r²SCAN+rVV10 put 18 of 19, mostly of small molecules on silicon and metals, lower against the gas than experiments do, and was off by 0.38 eV on average (76% of their mean size, or 3.7 decades in a rate at 250 °C), and rev-vdW-DF2 by 0.30 eV (59%). A second check judged r²SCAN+rVV10's mean errors by pass marks that we fixed beforehand. Its measurements are mostly of small molecules, and its desorptions mostly of weakly bound ones, near 200 K. The 55 free-energy barriers to desorption from metals were 22% off, mostly too high, which passes, but is no better than guessing one value for all (rev-vdW-DF2 was 30% off, mostly too low, and misses). Without Au and Ag r²SCAN+rVV10's error is 32%, which would miss. The 31 on bare oxides and graphite were 18% off, which passes (rev-vdW-DF2 was 29% off, and misses). The 20 prefactors of desorption were 1.5 decades off, mostly too high, which only just passes, but is no better than guessing one value for all. The 16 free-energy barriers to a first reaction on metals were 26% off, mostly too low, which misses (rev-vdW-DF2 was 26% off, mostly too low, and misses). The 14 free-energy barriers to a layer's decomposition on metals were 51% off, mostly too high, which misses, and is no better than guessing one value for all (rev-vdW-DF2 was 50% off, and misses). The worst was four times too high, in a perfect layer that left its fragments no free site, and 3 more layers gave no value. The 10 chances that a precursor reacts at a collision were 4.2 decades off, too high in 8, which misses, and is no better than guessing one value for all (rev-vdW-DF2 was 4.0 decades off, too high in 8, and misses). About half of those references are our estimates from the dose that saturates a face, whereas the calculation is for its best site. The 12 chances that H₂ or CH₄ reacts at a collision with a metal were 1.6 decades off, too high in 12, which passes (rev-vdW-DF2 was 1.0 decades off, too high in 10, and passes). The 43 full layers' densities were 27% off, which misses. On metals the outcome was right for 42 of 43 molecules that react on heating, and 18 of 27 that leave whole, which misses. Another 5 of its slowest cases hadn't ended. No rate was checked for a precursor of Mo, Ru or Hf, on a native oxide, or for any precursor on a layer.", "In r²SCAN+rVV10, 39 bound states moved by 0.02 eV on average (1% of the binding), and by 0.2 eV at most. The tops of 34 fastest reactions moved by 0.11 eV (11% of the barrier): four were lower by 0.1 to 0.5 eV, and three were higher, the worst by 0.8 and 1.2 eV. Once a slower reaction's top fell by 0.5 eV, which made it the fastest. Both searches share their potentials and their rules for sites, so they can miss the same path.", "Outside the rates, energies are electronic ones, extrapolated to no smearing, with no zero-point, thermal or entropy terms and no spin–orbit coupling. They hold for this slab and coverage, and the slab's size wasn't varied for this case.", "The face is one ideal slab, without steps, defects or impurities other than any that its description names, and it carries one such molecule in each cell.", "These are calculated steps on ideal slabs, and no forecast of whether or where a film grows, even where the methods agree. A rule that we built on such steps called 22 of 50 published cases of selective deposition rightly (44%), where always saying “no selectivity” gets 25.", "Our H-terminated Ge(100) is taken to keep all its H, but a dimer's loss of H₂ costs only 1.3 eV on average in r²SCAN+rVV10. So a hot face has some bare dimers, whose reactions are left out, and can outweigh those that are given."], "binding": {"value": {"quantity": "adsorption energy, which is negative where it binds. With its sign turned it's the barrier to desorption, if none lies in the way of adsorption", "eV": {"r²SCAN+rVV10": -0.45, "HSE06-D3(BJ)": -0.59, "optB88-vdW": -0.54, "rev-vdW-DF2": -0.36, "ωB97M-V": -0.53, "r²SCAN+rVV10 on a finer k-mesh": -0.45}, "agreement": "The slab's 5 methods with dispersion agree on the sign, and span 0.23 eV, or 51% of r²SCAN+rVV10's value."}, "relaxed_poses_above_the_lowest_in_r²SCAN+rVV10_eV": "0.00, 0.00, 0.03, 0.03, 0.04, 0.10. These are the relaxations' own energies, before any search for a lower magnetic state.", "held_by": "no bond or hydrogen bond, going by distances", "shortest_distances_Å": {"its C to the face's H": 2.73}, "states": {"the surface alone": {"bonded_neighbours_Å": {"H73": "Ge49 1.54", "H78": "Ge54 1.54"}, "loewdin_charges_e": {"H73": -0.02, "H78": -0.02, "mean of all atoms": 0.03}, "gap_eV": {"r²SCAN+rVV10": 1.39, "HSE06-D3(BJ)": 1.79}, "band_edges_from_the_vacuum_eV": {"r²SCAN+rVV10": {"highest_filled": -4.93, "lowest_empty": -3.54}, "HSE06-D3(BJ)": {"highest_filled": -5.11, "lowest_empty": -3.32}}, "dipole_e_Å": -0.01}, "the free molecule": {"bonded_neighbours_Å": {"Mo81": "C90 2.05, C82 2.05, C88 2.05, C86 2.05, C84 2.05, C92 2.05", "C86": "O87 1.14, Mo81 2.05", "C88": "O89 1.14, Mo81 2.05"}, "loewdin_charges_e": {"Mo81": 0.33, "C86": 0.24, "C88": 0.24, "mean of all atoms": 0.07}, "homo_lumo_gap_eV": {"r²SCAN+rVV10": 3.91, "HSE06-D3(BJ)": 4.64}}, "the bound molecule": {"bonded_neighbours_Å": {"H73": "Ge49 1.54", "H78": "Ge54 1.54", "Mo81": "C92 2.05, C90 2.05, C84 2.06, C88 2.06, C82 2.06, C86 2.06", "C86": "O87 1.14, Mo81 2.06", "C88": "O89 1.14, Mo81 2.06"}, "loewdin_charges_e": {"H73": -0.05, "H78": -0.05, "Mo81": 0.34, "C86": 0.23, "C88": 0.23, "mean of all atoms": 0.03}, "gap_eV": {"r²SCAN+rVV10": 1.39, "HSE06-D3(BJ)": 1.79}, "dipole_e_Å": -0.01}}, "vibrations": {"method": "r²SCAN+rVV10, harmonic, with imaginary wavenumbers written as negative", "moving_atoms": "C6MoO6", "zero_point_energy_less_the_reactants_eV": 0.01, "wavenumbers_per_cm": [2158, 2064, 2062, 2042, 2034, 2021, 618, 617, 616, 527, 527, 526, 484, 484, 483, 421, 406, 405, 390, 387, 385, 343, 341, 341, 103, 95, 89, 81, 80, 77, 65, 63, 57, 51, 31, 29, 19, 15, 5]}, "positions_Å": "Ge49 6.20 5.12 15.24; Ge54 2.29 9.02 15.24; H73 5.82 5.49 16.68; H78 2.67 8.65 16.68; Mo81 4.22 7.05 19.38; C82 5.25 8.09 20.83; O83 5.81 8.68 21.62; C84 3.17 6.00 20.80; O85 2.58 5.41 21.58; C86 5.68 5.60 19.42; O87 6.49 4.79 19.47; C88 2.76 8.49 19.41; O89 1.95 9.29 19.45; C90 5.24 8.06 17.91; O91 5.78 8.61 17.06; C92 3.23 6.05 17.88; O93 2.70 5.52 17.03"}, "reactions": [{"sort": "loss of its CO to the gas", "equation": "Mo(CO)₆ → Mo(CO)₅* + CO", "reacting_bonds": {"where_the_path's_search_began": "at a GeH bonded to three Ge", "bonds_to_break": ["Mo81–C82"], "pairs_that_the_search_drew_together": ["Mo81–H76", "Mo81–Ge52"], "bonds_free_to_break_or_stay": ["Ge52–H76"]}, "outcome": "One saddle was found on the path.", "values": [{"quantity": "barrier, from the bound molecule to the highest saddle", "eV": {"r²SCAN+rVV10": 1.36, "HSE06-D3(BJ)": 1.32, "optB88-vdW": 1.3, "rev-vdW-DF2": 1.34, "ωB97M-V": 1.3, "r²SCAN+rVV10 on a finer k-mesh": 1.36}, "agreement": "The slab's 5 methods with dispersion span 0.06 eV, or 4% of r²SCAN+rVV10's value."}, {"quantity": "energy of the highest saddle, from the reactants apart", "eV": {"r²SCAN+rVV10": 0.91, "HSE06-D3(BJ)": 0.73, "optB88-vdW": 0.76, "rev-vdW-DF2": 0.99, "ωB97M-V": 0.77, "r²SCAN+rVV10 on a finer k-mesh": 0.91}, "agreement": "The slab's 5 methods with dispersion agree on the sign, and span 0.26 eV, or 29% of r²SCAN+rVV10's value."}, {"quantity": "reaction energy with all the products on the surface, from the reactants apart", "eV": {"r²SCAN+rVV10": 0.47, "HSE06-D3(BJ)": 0.24, "optB88-vdW": 0.33, "rev-vdW-DF2": 0.53, "ωB97M-V": 0.19, "r²SCAN+rVV10 on a finer k-mesh": 0.47}, "agreement": "The slab's 5 methods with dispersion agree on the sign, and span 0.34 eV, or 72% of r²SCAN+rVV10's value."}, {"quantity": "reaction energy with the by-product in the gas, from the reactants apart", "eV": {"r²SCAN+rVV10": 0.52, "HSE06-D3(BJ)": 0.32, "optB88-vdW": 0.41, "rev-vdW-DF2": 0.58, "ωB97M-V": 0.26, "r²SCAN+rVV10 on a finer k-mesh": 0.52}, "agreement": "The slab's 5 methods with dispersion agree on the sign, and span 0.32 eV, or 62% of r²SCAN+rVV10's value."}, {"quantity": "desorption energy of the by-product, which includes the surface's relaxation afterwards, with no barrier searched for", "eV": {"r²SCAN+rVV10": 0.05, "HSE06-D3(BJ)": 0.08, "optB88-vdW": 0.08, "rev-vdW-DF2": 0.05, "ωB97M-V": 0.07, "r²SCAN+rVV10 on a finer k-mesh": 0.05}, "agreement": "The slab's 5 methods with dispersion agree on the sign, and span 0.03 eV, about a value near zero."}], "states": [{"state": "the path's start", "is": "a minimum", "energy_eV": -0.45, "lengths_Å": {"Mo81–C82": 2.06, "Mo81–H76": 3.52, "Mo81–Ge52": 5.0, "Ge52–H76": 1.54}, "bonded_neighbours_Å": {"Ge52": "H76 1.54, Ge44 2.44, Ge45 2.44, Ge49 2.49", "H76": "Ge52 1.54", "Mo81": "C84 2.05, C86 2.05, C88 2.06, C90 2.06, C82 2.06, C92 2.06", "C82": "O83 1.14, Mo81 2.06"}, "loewdin_charges_e": {"Ge52": 0.09, "H76": -0.05, "Mo81": 0.34, "C82": 0.23, "mean of all atoms": 0.03}, "gap_eV": {"r²SCAN+rVV10": 1.39, "HSE06-D3(BJ)": 1.79}, "dipole_e_Å": -0.01}, {"state": "the saddle", "is": "a saddle", "energy_eV": 0.91, "lengths_Å": {"Mo81–C82": 3.04, "Mo81–H76": 2.23, "Mo81–Ge52": 3.78, "Ge52–H76": 1.57}, "imaginary_wavenumber_per_cm": 84, "bonded_neighbours_Å": {"Ge52": "H76 1.57, Ge44 2.45, Ge45 2.45, Ge49 2.49", "H76": "Ge52 1.57", "Mo81": "C92 1.94, C84 2.03, C86 2.03, C90 2.06, C88 2.06", "C82": "O83 1.13"}, "loewdin_charges_e": {"Ge52": 0.13, "H76": -0.1, "Mo81": 0.36, "C82": 0.22, "mean of all atoms": 0.03}, "gap_eV": {"r²SCAN+rVV10": 1.38, "HSE06-D3(BJ)": 1.78}, "dipole_e_Å": -0.37}, {"state": "the path's end", "is": "a minimum", "energy_eV": 0.47, "lengths_Å": {"Mo81–C82": 4.55, "Mo81–H76": 1.84, "Mo81–Ge52": 2.96, "Ge52–H76": 1.68}, "bonded_neighbours_Å": {"Ge52": "H76 1.68, Ge44 2.46, Ge45 2.47, Ge49 2.51, Mo81 2.96", "H76": "Ge52 1.68, Mo81 1.84", "Mo81": "H76 1.84, C92 2.00, C86 2.03, C84 2.03, C90 2.06, C88 2.06, Ge52 2.96", "C82": "O83 1.13"}, "loewdin_charges_e": {"Ge52": 0.07, "H76": -0.05, "Mo81": 0.32, "C82": 0.26, "mean of all atoms": 0.03}, "gap_eV": {"r²SCAN+rVV10": 1.38, "HSE06-D3(BJ)": 1.78}, "dipole_e_Å": -0.25}, {"state": "the surface after the step", "is": "a minimum", "lengths_Å": {"Mo81–H76": 1.83, "Mo81–Ge52": 2.91, "Ge52–H76": 1.7}, "bonded_neighbours_Å": {"Ge52": "H76 1.70, Ge44 2.46, Ge45 2.48, Ge49 2.50, Mo81 2.91", "H76": "Ge52 1.70, Mo81 1.83", "Mo81": "H76 1.83, C92 2.01, C84 2.03, C86 2.04, C88 2.05, C90 2.06, Ge52 2.91"}, "loewdin_charges_e": {"Ge52": 0.05, "H76": -0.05, "Mo81": 0.32, "mean of all atoms": 0.03}, "gap_eV": {"r²SCAN+rVV10": 1.37, "HSE06-D3(BJ)": 1.76}, "band_edges_from_the_vacuum_eV": {"r²SCAN+rVV10": {"highest_filled": -5.26, "lowest_empty": -3.89}, "HSE06-D3(BJ)": {"highest_filled": -5.43, "lowest_empty": -3.67}}, "dipole_e_Å": -0.24}, {"state": "the leaving gas", "is": "a molecule of CO", "bonded_neighbours_Å": {"C82": "O83 1.13"}, "loewdin_charges_e": {"C82": 0.27, "mean of all atoms": 0.09}, "homo_lumo_gap_eV": {"r²SCAN+rVV10": 7.82, "HSE06-D3(BJ)": 9.19}}], "vibrations_at_its_top": {"method": "r²SCAN+rVV10, harmonic, with imaginary wavenumbers written as negative", "moving_atoms": "C6MoO6", "zero_point_energy_less_the_reactants_eV": -0.04, "wavenumbers_per_cm": [2156, 2117, 2047, 2012, 1993, 1988, 635, 604, 602, 554, 550, 538, 491, 482, 424, 416, 390, 383, 381, 375, 341, 202, 110, 104, 95, 87, 86, 85, 79, 70, 65, 59, 54, 42, 38, 20, 13, 5, -79]}, "positions_Å": {"the saddle": "Ge44 6.98 1.49 14.00; Ge45 9.82 4.33 14.00; Ge49 6.15 5.17 15.23; Ge52 7.91 3.41 15.21; H76 8.27 3.05 16.70; Mo81 9.09 2.21 18.60; C82 6.85 4.27 18.82; O83 6.31 4.71 19.71; C84 10.68 2.69 17.42; O85 11.60 2.92 16.79; C86 8.64 0.62 17.42; O87 8.40 -0.30 16.77; C88 9.60 3.77 19.84; O89 9.94 4.59 20.56; C90 7.59 1.63 19.88; O91 6.82 1.24 20.63; C92 10.28 1.07 19.61; O93 11.01 0.38 20.19", "the surface after the step": "Ge44 6.99 1.50 13.98; Ge45 9.84 4.34 14.03; Ge49 6.16 5.16 15.22; Ge52 7.92 3.37 15.27; H76 7.32 2.94 16.80; Mo81 8.69 2.70 17.99; C84 10.52 2.86 17.11; O85 11.58 2.95 16.67; C86 8.60 0.74 17.45; O87 8.51 -0.35 17.10; C88 8.69 4.71 18.36; O89 8.67 5.84 18.55; C90 6.92 2.50 19.02; O91 5.95 2.38 19.61; C92 9.64 2.28 19.71; O93 10.15 2.03 20.70"}}], "rates": {"about": "Rates are by transition-state theory, from each named method's energies on r²SCAN+rVV10's structures, with a value for each temperature. The spread is the range of the methods' logarithms. rev-vdW-DF2 and optB88-vdW are close kin, so their agreement shows little. Gases are ideal, with their translation, rigid rotation, symmetry number and spin. Calculated vibrations are r²SCAN+rVV10's harmonic ones, of the whole molecule and of the surface's light atoms that it engages. A small imaginary one counts as real, and any under 50 cm⁻¹ is raised to that. Every site is taken to cover 0.2 nm², to match the calculated one, to ignore its neighbours and to trap each molecule that strikes it while it's empty. Desorption follows from that by detailed balance. “At once” marks a constant over kT/h, about 10¹³ s⁻¹, where this theory fails and no spread is given. A reaction's rate is how fast an unreacted site is converted for good, if that were its only reaction. A product can fall back until its by-product leaves, or until a further step uses it up, which is assumed to take a second. Only the time that a site spends unreacted is counted, so a rate can exceed that step's. The rate includes the wait for a molecule, so it can't exceed the collisions, and methods that all reach that limit may still differ on the barrier. Tunnelling, other conformers and a weakly bound molecule's free gliding are left out, so the spread isn't the whole error. These are single steps on an ideal face, and not rates of growth.", "celsius": [150, 250, 350, 450], "gas_pressure_Pa": 10, "log10_collisions_with_a_site_per_second": [4.2, 4.2, 4.1, 4.1], "the_whole_molecule": {"vibrations": "calculated", "entropy_of_adsorption_J_per_mol_K_at_250_C_and_1_bar": -166, "desorption": {"log10_rate_constant_per_second": {"r²SCAN+rVV10": [12.6, "at once", "at once", "at once"], "rev-vdW-DF2": ["at once", "at once", "at once", "at once"], "optB88-vdW": [11.5, 12.5, "at once", "at once"], "HSE06-D3(BJ)": [10.9, 12.0, 12.7, "at once"], "ωB97M-V": [11.6, 12.6, "at once", "at once"]}}, "log10_share_of_sites_taken_if_it_did_not_react": {"r²SCAN+rVV10": [-8.4, -9.2, -9.8, -10.1], "rev-vdW-DF2": [-9.5, -10.1, -10.5, -10.8], "optB88-vdW": [-7.3, -8.3, -9.0, -9.5], "HSE06-D3(BJ)": [-6.7, -7.8, -8.6, -9.1], "ωB97M-V": [-7.4, -8.4, -9.1, -9.6], "spread": [2.8, 2.3, 1.9, 1.7]}}, "reactions": [{"equation": "Mo(CO)₆ → Mo(CO)₅* + CO", "vibrations": "calculated", "over_its_transition_state_from_the_bound_molecule": {"log10_prefactor_per_second_at_250_C": 13.7, "arrhenius_activation_energy_eV_at_250_C": {"r²SCAN+rVV10": 1.34, "rev-vdW-DF2": 1.33, "optB88-vdW": 1.29, "HSE06-D3(BJ)": 1.3, "ωB97M-V": 1.29}, "log10_rate_constant_per_second": {"r²SCAN+rVV10": [-2.3, 0.7, 2.8, 4.3], "rev-vdW-DF2": [-2.2, 0.9, 2.9, 4.4], "optB88-vdW": [-1.6, 1.3, 3.3, 4.7], "HSE06-D3(BJ)": [-1.9, 1.1, 3.1, 4.6], "ωB97M-V": [-1.7, 1.2, 3.2, 4.7], "spread": [0.7, 0.6, 0.5, 0.4]}}, "log10_reverse_rate_constant_per_second": {"r²SCAN+rVV10": [5.9, 7.0, 7.7, 8.2], "rev-vdW-DF2": [5.8, 6.9, 7.6, 8.1], "optB88-vdW": [6.1, 7.1, 7.8, 8.3], "HSE06-D3(BJ)": [5.4, 6.5, 7.3, 7.8], "ωB97M-V": [4.3, 5.6, 6.5, 7.2], "spread": [1.8, 1.5, 1.3, 1.1]}, "desorption_of_its_by_product": "at once", "log10_chance_that_a_colliding_molecule_reacts_before_it_leaves": {"r²SCAN+rVV10": [-14.9, -12.7, -11.1, -9.9], "rev-vdW-DF2": [-15.8, -13.4, -11.7, -10.4], "optB88-vdW": [-13.1, -11.2, -9.9, -8.9], "HSE06-D3(BJ)": [-12.7, -10.9, -9.6, -8.6], "ωB97M-V": [-13.3, -11.3, -10.0, -8.9], "spread": [3.1, 2.5, 2.1, 1.8]}, "log10_rate_per_site_per_second": {"r²SCAN+rVV10": [-10.7, -8.5, -7.0, -5.8], "rev-vdW-DF2": [-11.6, -9.2, -7.6, -6.4], "optB88-vdW": [-8.9, -7.1, -5.8, -4.8], "HSE06-D3(BJ)": [-8.5, -6.7, -5.5, -4.6], "ωB97M-V": [-9.1, -7.2, -5.8, -4.9], "spread": [3.1, 2.5, 2.1, 1.8]}}]}, "run_times": ["placing of the adsorbate's starts, by geometry alone: 3 s on 4 vCPUs (Intel Xeon).", "relaxations with a learned potential, and not DFT, 2 runs (93 atoms): 4 to 48 s each on one shared H100.", "anneals by molecular dynamics, and relaxations with a learned potential, and not DFT, 2 runs (91 to 93 atoms): 40 to 58 s each on one shared H100.", "search for poses with the learned potential PET-MAD-S 1.6.0 and D3 (93 atoms): 1,165 s on 16 vCPUs (AMD EPYC).", "r²SCAN+rVV10 relaxation, with the learned potential PET-MAD choosing the steps, 11 runs (80 to 93 atoms): 74 to 654 s each on 16 vCPUs (AMD EPYC, Intel Xeon).", "r²SCAN+rVV10 single point, with a search for lower electronic states, 9 runs (80 to 93 atoms): 139 to 856 s each on 16 vCPUs (AMD EPYC, Intel Xeon).", "r²SCAN+rVV10 relaxation of a molecule in the DFT code, with the learned potential PET-MAD choosing the steps, 2 runs (2 to 13 atoms): 32 to 85 s each on 8 vCPUs (AMD EPYC, Intel Xeon).", "r²SCAN+rVV10 single point of a molecule in the DFT code, with a search for lower electronic states, 4 runs (2 to 13 atoms): 28 to 60 s each on 8 vCPUs (AMD EPYC, Intel Xeon).", "search for the step's paths with the learned potential PET-MAD and D3(BJ) (93 atoms): 3,040 s on 16 vCPUs (AMD EPYC).", "first guesses at the step's saddles with the learned potential PET-MAD and D3(BJ) (93 atoms): 300 s on 16 vCPUs (AMD EPYC).", "searches for saddles and their ends with a learned potential, and not DFT, 3 runs (93 atoms): 19 to 120 s each on one shared H100.", "turning groups about their bonds, with no energies: 2 s on 4 vCPUs (AMD EPYC).", "checks of the proposed structures with the learned potential PET-MAD and D3(BJ) (93 atoms): 163 s on 8 vCPUs (AMD EPYC).", "r²SCAN+rVV10 search for saddles and their ends in the DFT code, with the learned potential PET-MAD choosing the steps (93 atoms): 3,014 s on 32 vCPUs (AMD EPYC).", "rev-vdW-DF2 single point of a molecule in the DFT code, with a search for lower electronic states, 2 runs (2 to 13 atoms): 25 to 42 s each on 8 vCPUs (AMD EPYC, Intel Xeon).", "optB88-vdW single point of a molecule in the DFT code, with a search for lower electronic states, 2 runs (2 to 13 atoms): 25 to 42 s each on 8 vCPUs (AMD EPYC, Intel Xeon).", "HSE06-D3(BJ) single point of a molecule in the DFT code, with a search for lower electronic states (13 atoms): 9 s on one H200.", "ωB97M-V single point of a molecule in the DFT code, with a search for lower electronic states (13 atoms): 17 s on one H200.", "HSE06-D3(BJ) single point of a molecule in the DFT code, with a search for lower electronic states (2 atoms): 38 s on 8 vCPUs (Intel Xeon).", "ωB97M-V single point of a molecule in the DFT code, with a search for lower electronic states (2 atoms): 44 s on 8 vCPUs (AMD EPYC).", "rev-vdW-DF2 single point, with a search for lower electronic states, 2 runs (80 to 93 atoms): 223 to 262 s each on 16 vCPUs (Intel Xeon).", "optB88-vdW single point, with a search for lower electronic states, 2 runs (80 to 93 atoms): 117 to 130 s each on 16 vCPUs (AMD EPYC).", "HSE06-D3(BJ) single point, with a search for lower electronic states, 2 runs (80 to 93 atoms): 662 to 955 s each on 16 vCPUs (AMD EPYC).", "a run of the DFT code that needed more memory, 3 runs (80 to 93 atoms): 1,198 to 3,176 s each on 16 vCPUs (AMD EPYC, Intel Xeon).", "ωB97M-V single point, with a search for lower electronic states, 2 runs (80 to 93 atoms): 2,528 to 6,631 s each on 32 vCPUs (AMD EPYC, Intel Xeon).", "r²SCAN+rVV10 single point, with a search for lower electronic states, 2 runs (80 to 93 atoms): 304 to 383 s each on 32 vCPUs (AMD EPYC).", "rev-vdW-DF2 single points on 4 structures in the DFT code, with a search for lower electronic states (93 atoms): 789 s on 16 vCPUs (AMD EPYC).", "optB88-vdW single points on 4 structures in the DFT code, with a search for lower electronic states (93 atoms): 478 s on 16 vCPUs (AMD EPYC).", "HSE06-D3(BJ) single points on 4 structures in the DFT code, with a search for lower electronic states (93 atoms): 11,590 s on 16 vCPUs (Intel Xeon).", "a run of the DFT code that needed more memory (93 atoms): 21,459 s on 32 vCPUs (Intel Xeon).", "ωB97M-V single points on 4 structures in the DFT code, with a search for lower electronic states (93 atoms): 11,469 s on 60 vCPUs (AMD EPYC).", "r²SCAN+rVV10 single points on 4 structures in the DFT code, with a search for lower electronic states (93 atoms): 3,610 s on 32 vCPUs (Intel Xeon).", "r²SCAN+rVV10 force constants by finite differences in the DFT code, 5 runs (80 to 93 atoms): 303 to 4,311 s each on 16 vCPUs (AMD EPYC, Intel Xeon).", "r²SCAN+rVV10 force constants by finite differences in the DFT code, 2 runs (2 to 13 atoms): 118 to 432 s each on 8 vCPUs (AMD EPYC, Intel Xeon)."]}